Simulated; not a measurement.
{"formula": "GaPO2S2", "space_group": "C2", "property": "electric field gradients and quadrupole couplings", "method": {"name": "r²SCAN", "program": "dft", "known_error": "In our tests on 74 crystals, 83 quadrupole couplings of various elements lay typically 10% from the measured ones, and within 25% four times in five, though small ones can be far off."}, "notes": ["The gradients are for atoms at rest. Vzz is the tensor's principal value of largest size. A coupling is the size of eQVzz/h, for the isotope's tabulated quadrupole moment Q (Stone, IAEA, INDC(NDS)-0833, 2021).", "The remaining notes are on the crystal's structure and ground state.", "The gap in r²SCAN is typically 20 to 30% too narrow, by our tests."], "caution": "Some of these results are doubtful; see the notes after them.", "structure": {"cell": {"a": 7.231, "b": 8.285, "c": 4.821, "beta": 128.29}, "sites": [["Ga", "2a", 0, 0, 0], ["P", "2b", 0, 0.2369, 0.5], ["O", "4c", 0.1255, 0.1356, 0.8394], ["S", "4c", 0.2332, 0.3713, 0.49]], "relaxed_in": "r²SCAN", "starting_structure": "a calculated one from the Open Quantum Materials Database"}, "values": {"sites": {"Ga": {"Vzz_1e21_V_per_m2": -5.61, "asymmetry": 0.93, "Vzz_axis": "at 75° to its shortest bond (to O)", "isotope": "69Ga", "quadrupole_coupling_size_MHz": 23.2, "highest_NQR_line_MHz": 13.2}, "P": {"Vzz_1e21_V_per_m2": 1.18, "asymmetry": 0.17}, "O": {"Vzz_1e21_V_per_m2": 11.1, "asymmetry": 0.32, "isotope": "17O", "quadrupole_coupling_size_MHz": 6.85, "highest_NQR_line_MHz": 2.02}, "S": {"Vzz_1e21_V_per_m2": -16.6, "asymmetry": 0.97, "isotope": "33S", "quadrupole_coupling_size_MHz": 27.9, "highest_NQR_line_MHz": 16.0}}}, "ground_state": {"method": "r²SCAN", "program": "dft", "energy_above_hull_meV_per_atom": 77, "magnetic_order": "none"}, "notes_on_the_results": {"notes": ["By Löwdin's projections, Ga's p orbital along the axis of Vzz holds 0.55 electrons, and the two across it 0.42 each on average. These counts move charge from anions to cations, so they compare only between sites with like neighbours, and to about 0.03 electron. In our tests an imbalance of under 0.2 electron followed the gradient poorly.", "Where the asymmetry is near 1, Vzz's sign and axis say little."]}, "run_times": {"this_property": ["r²SCAN single point with electric field gradients (6 atoms, 360 k-points): 7 s on 4 vCPUs (AMD EPYC).", "r²SCAN single point (6 atoms, 360 k-points): 15 s on 4 vCPUs (AMD EPYC).", "Together these used 88 vCPU-seconds."]}}